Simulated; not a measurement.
{"formula": "TaNb", "space_group": "P2_1/m", "property": "plasma frequency and Fermi velocity", "method": {"name": "r²SCAN", "program": "The DFT code and BoltzTraP2 26.3.1", "known_error": "In our tests on 28 metals, its plasma frequencies missed the measured ones by 13% in the median and were mostly too high, most of all in the magnets Fe and FeSn, at 1.7 and 2.6 times the measured."}, "notes": ["BoltzTraP2 interpolated the bands from 5984 irreducible k-points. The sums over the Fermi surface are at 300 K, without spin–orbit coupling. The plasma frequency is Drude's, unscreened. All electrons are taken to have one mean free path λ, which isn't calculated. Correlations that make electrons heavier are left out."], "structure": {"cell": {"a": 2.867, "b": 4.663, "c": 5.485, "beta": 100.18}, "sites": [["Ta", "2e", 0.1412, 0.25, 0.3763], ["Nb", "2e", 0.613, 0.25, 0.8756]], "relaxed_in": "r²SCAN", "starting_structure": "a calculated one from the Alexandria database"}, "values": {"plasma_frequency_eV": 7.36, "rms_fermi_velocity_1e5_m_per_s": 5.36, "resistivity_times_mean_free_path_1e-16_ohm_m2": 5.23, "lowest_plasma_frequency_eV": 6.72, "highest_plasma_frequency_eV": 8.13, "resistivity_times_mean_free_path_along_best_axis_1e-16_ohm_m2": 4.35, "resistivity_times_mean_free_path_along_worst_axis_1e-16_ohm_m2": 6.08}, "ground_state": {"method": "r²SCAN", "program": "dft", "energy_above_hull_meV_per_atom": 3, "magnetic_order": "none"}, "notes_on_the_results": {"notes": ["The plasma frequency is 8.13 eV at 2° from [10−1], 7.17 along b and 6.72 at 24° from the normal to the bc plane, with a root mean square of 7.36. On their own k-mesh, these sums have 1.30 states per eV and atom at the Fermi level.", "The resistivity times λ is 4.35 × 10⁻¹⁶ Ω m² along [10−1], 5.59 along b and 6.08 at 24° from the normal to the bc plane, with a harmonic mean of 5.23."]}, "run_times": {"this_property": ["r²SCAN single point with band energies, 4 runs (4 atoms, 630 k-points): from 8 s (bands at 288 k-points) to 32 s (bands at 320 k-points) on 4 vCPUs, summing to 62 s.", "r²SCAN single point with band energies, 5 runs (4 atoms, 630 k-points): from 7 s (bands at 815 k-points) to 11 s (bands at 2,119 k-points) on 16 vCPUs (AMD EPYC), summing to 44 s.", "BoltzTraP2, band interpolation and Boltzmann transport, 3 runs (4 atoms, 6 bands): from 17 s (815 irreducible k-points) to 33 s (2,119 irreducible k-points) on 4 vCPUs (AMD EPYC), summing to 68 s.", "BoltzTraP2, band interpolation and Boltzmann transport (4 atoms, 6 bands, 5,984 irreducible k-points): 94 s on 32 vCPUs (AMD EPYC).", "Together these used 71 vCPU-minutes."]}}